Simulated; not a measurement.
{"material": "amorphous SiO₂/largely crystalline HfO₂ with an oxide layer of B, at 10.9×10¹⁴ cations/cm²", "family": "thinner and thicker dipole layers between amorphous silica and largely crystalline hafnia", "design": {"dopant": "B", "codopant": null, "share": 50, "cations": 12}, "added_cations_1e14_per_cm2": {"B": 10.88}, "method": "Learned potentials made this structure. NEP89 quenched the two films, and PET-MAD relaxed them, and then, with every mass set to 25 u, melted the middle of the stack at 5000 K, held it at 3200 K for 4.5 ps, cooled it to 1400 K in 9 ps and then to 100 K, and relaxed it. r²SCAN at 500 eV (PAW, Γ point, dipole correction) then relaxed it for up to 12 steps, towards 0.12 eV/Å. Atoms tagged 0 stayed where the potentials put them, and those tagged 2 moved as one body. The undoped stacks' and crystalline oxides' values were calculated beforehand in the DFT code, with the same PAW files. A threshold shift is the vacuum step of a blank, which is the same stack with a layer of HfO₂, less this stack's. The blank's layer has as many cations as this one. What HSE06 adds to the blank is taken from a blank with eight. No cell was tested for whether bonds still join the silica to the hafnia.", "check_against_measurements": "At this dose the method failed its check. With La, Al and Y, mean shifts from the blank were 0.37 V off, where predicting no shift gives 0.29, though the three came out in the measured order. From the stack with no layer, which wasn't the check's zero, they were 0.20 V off. The measured values were interpolated or scaled from other doses, and the other elements and quantities are unchecked at this one. No measured shift was compared for B.", "limits": "There is no silicon channel, gate metal or fixed charge, and the layer was put at the interface by hand. The potentials have no explicit long-range electrostatics. PET-MAD's energies favour large dipoles more than r²SCAN's do, so it probably exaggerates differences between layers. The slab's free faces can set its gap. The melt's height is fixed by an assumed volume for each oxide, which the added thickness mostly repeats.", "note": "This is one small glass. Its step scatters from glass to glass by 0.6 to 1.2 V, depending on the layer, so only the mean of many is a prediction. A state's shares are as the DFT code divides it among the atoms, and another division would give other shares.", "zero_of_the_shifts": "The blank only adds HfO₂ to HfO₂, which should shift nothing, yet its vacuum step lies 0.41 ± 0.05 V from that of the stack with no layer, for an unknown cause. So the zero of these shifts is unsure by about that much, and those from the blank were mostly more negative than the measured ones. This layer's mean shift is negative from the blank and positive from the stack with no layer, so the calculation doesn't show which way it moves a threshold.", "threshold_shift_of_all_cells_V": {"mean": -0.184, "standard_error": 0.105, "cells": 127, "mean_from_the_stack_with_no_layer": 0.22}, "r2SCAN": {"vacuum_step_hafnia_less_silica_eV": -1.354, "slab_gap_eV": 4.088, "highest_filled_state_shares": {"Si": 0.0, "O": 0.92, "Hf": 0.08, "B": 0.0}, "lowest_empty_state_shares": {"Si": 0.0, "O": 0.36, "Hf": 0.61, "B": 0.03}, "threshold_shift_V": -0.575, "largest_force_left_eV_per_angstrom": 0.067, "dopants": {"B": {"effective_coordination_number": 3.04, "oxygen_bond_angstrom": 1.382, "share_of_its_oxygens_on_Si": 0.23, "share_of_its_oxygens_on_Hf": 0.6}}, "Si_O_Si_bridges": 43, "oxygens_on_one_Si": 10, "O_O_bonds": 0}, "structure_from_the_learned_potentials": {"cell_angstrom": [10.5, 10.5, 30.0], "elements": "Si Si O O Si O O Si O Si Si Si O O O O Si Si O O O O Si O O O O O Si O Si O O O O O Si O Si O Si O O O O O O O O O Si O Si Si Si Si O Si O O O O O Si Si O O O O O O Si O Hf O Hf O O O O O O O O O Hf O Hf Hf O O O O O O Hf Hf O Hf Hf O O O O O O Hf Hf O Hf Hf Hf O O Hf O Hf O O Hf O Hf O O Hf Hf O Hf O O O O O O Hf O O O O Hf O Hf O O O O O O B O B B B O B B O O O O O B O O O B O B O B O B B O", "tags": "011000010001101000101101010110100101011010111000000101110001111011010101222121111121211212211212111121122221112122212222222212112221112211221111111111111111111111111111111111", "positions_angstrom": [[4.136, 7.156, 6.5], [7.59, 10.468, 12.141], [7.147, 2.857, 13.846], [8.192, 3.64, 8.818], [0.783, 10.255, 6.152], [3.46, 0.611, 9.184], [5.888, 6.121, 8.718], [3.785, 6.534, 11.794], [10.328, 5.417, 8.096], [1.398, 2.364, 6.645], [1.23, 7.497, 6.071], [3.247, 6.451, 14.623], [8.225, 9.771, 10.824], [1.045, 3.868, 6.221], [2.531, 2.869, 10.158], [9.166, 0.664, 9.017], [3.33, 0.616, 7.576], [4.938, 7.411, 9.115], [4.291, 6.456, 13.346], [4.761, 0.127, 7.037], [3.12, 0.525, 18.669], [4.066, 6.209, 16.068], [5.347, 4.935, 7.696], [3.37, 0.844, 11.722], [4.253, 4.158, 8.605], [6.457, 6.481, 15.319], [7.31, 9.97, 7.253], [1.071, 6.401, 10.175], [9.128, 8.441, 10.667], [4.71, 5.647, 6.38], [8.646, 3.644, 10.377], [0.608, 2.029, 8.026], [0.932, 1.259, 5.516], [1.053, 0.719, 10.277], [3.703, 7.352, 8.058], [3.663, 5.068, 11.109], [5.804, 9.42, 7.321], [4.954, 2.768, 10.945], [8.903, 6.086, 12.269], [8.168, 1.87, 6.871], [10.451, 1.553, 9.432], [9.794, 10.191, 6.748], [7.685, 9.426, 13.383], [6.06, 0.475, 11.869], [2.409, 7.354, 12.068], [0.265, 6.257, 5.627], [1.03, 7.616, 7.7], [5.348, 8.243, 6.253], [2.071, 10.156, 7.17], [5.714, 8.797, 8.825], [7.937, 3.423, 7.244], [9.995, 2.76, 10.391], [8.584, 0.428, 7.495], [2.574, 1.245, 10.374], [3.89, 3.764, 10.173], [0.904, 7.192, 11.6], [6.418, 3.913, 7.068], [10.377, 4.962, 6.534], [2.784, 7.264, 5.643], [4.621, 7.4, 10.704], [0.142, 8.589, 11.278], [8.94, 5.094, 10.994], [8.002, 5.805, 13.586], [0.256, 6.779, 8.865], [4.818, 1.526, 12.022], [8.29, 7.429, 11.62], [2.973, 2.084, 6.947], [9.429, 7.718, 9.234], [0.846, 8.879, 5.3], [10.479, 6.329, 12.622], [8.918, 4.305, 6.29], [5.871, 2.321, 14.714], [3.517, 0.201, 24.636], [10.137, 7.198, 23.172], [6.003, 1.949, 22.872], [8.562, 8.849, 16.958], [6.0, 5.448, 22.879], [9.605, 5.974, 18.616], [8.433, 1.27, 12.62], [4.863, 3.766, 20.955], [5.304, 5.514, 18.313], [4.531, 0.16, 20.947], [0.751, 8.947, 22.88], [10.012, 7.256, 20.985], [0.749, 5.449, 22.885], [5.741, 5.544, 20.298], [9.727, 10.31, 16.171], [2.224, 1.949, 24.264], [9.649, 1.296, 17.451], [8.765, 3.697, 24.64], [8.726, 1.954, 22.676], [2.026, 2.384, 20.424], [4.704, 7.152, 20.966], [3.479, 1.956, 22.68], [6.488, 9.153, 16.363], [10.136, 3.699, 23.169], [3.894, 2.038, 20.474], [0.213, 4.786, 15.464], [0.157, 1.91, 20.509], [8.723, 8.914, 20.617], [6.001, 8.948, 22.877], [1.928, 9.242, 19.681], [10.122, 3.797, 21.061], [3.477, 8.947, 22.683], [3.515, 3.698, 24.638], [8.723, 5.448, 22.684], [2.223, 5.447, 24.269], [0.842, 7.679, 18.466], [9.051, 2.386, 19.2], [3.913, 8.866, 20.166], [2.222, 8.947, 24.267], [0.949, 9.042, 15.371], [8.765, 0.201, 24.63], [8.764, 7.198, 24.642], [7.472, 8.947, 24.265], [9.434, 8.858, 18.785], [10.14, 0.199, 23.163], [6.324, 3.697, 24.69], [3.474, 5.448, 22.682], [7.474, 1.949, 24.26], [3.514, 7.198, 24.637], [4.889, 0.199, 23.166], [6.326, 0.2, 24.69], [1.074, 3.697, 24.696], [9.066, 5.495, 20.54], [7.472, 5.447, 24.267], [3.464, 1.385, 16.441], [4.104, 4.31, 17.012], [1.076, 0.2, 24.69], [1.074, 7.2, 24.7], [6.324, 7.199, 24.692], [7.675, 7.01, 17.6], [0.698, 0.822, 18.68], [2.182, 0.063, 14.964], [4.886, 3.698, 23.165], [8.726, 8.945, 22.682], [9.626, 2.92, 16.42], [7.882, 0.353, 17.941], [0.752, 1.95, 22.877], [4.886, 7.196, 23.166], [2.225, 4.009, 16.524], [5.617, 7.245, 17.042], [4.8, 8.417, 18.486], [9.906, 0.087, 21.044], [4.423, 9.911, 15.551], [1.615, 9.424, 17.417], [7.124, 9.959, 20.003], [6.8, 1.794, 19.537], [9.698, 4.249, 16.185], [2.322, 7.731, 14.857], [7.754, 2.795, 19.58], [7.736, 2.451, 12.67], [3.526, 1.49, 17.772], [4.049, 2.636, 18.37], [7.546, 6.649, 14.597], [5.75, 10.191, 15.806], [6.288, 0.922, 15.502], [7.576, 3.13, 11.497], [2.208, 6.458, 18.496], [2.311, 5.131, 14.457], [10.057, 9.064, 13.896], [7.245, 0.503, 19.165], [8.345, 7.803, 14.9], [5.319, 3.42, 15.767], [10.336, 7.755, 16.639], [8.752, 8.797, 13.972], [7.405, 6.678, 20.488], [3.323, 0.263, 15.605], [7.498, 4.09, 19.934], [8.677, 6.016, 17.59], [8.671, 5.081, 16.613], [1.568, 4.606, 15.492], [1.814, 10.24, 18.569], [4.745, 1.997, 13.577]]}, "structure_after_r2SCAN": {"cell_angstrom": [10.5, 10.5, 30.0], "elements": "Si Si O O Si O O Si O Si Si Si O O O O Si Si O O O O Si O O O O O Si O Si O O O O O Si O Si O Si O O O O O O O O O Si O Si Si Si Si O Si O O O O O Si Si O O O O O O Si O Hf O Hf O O O O O O O O O Hf O Hf Hf O O O O O O Hf Hf O Hf Hf O O O O O O Hf Hf O Hf Hf Hf O O Hf O Hf O O Hf O Hf O O Hf Hf O Hf O O O O O O Hf O O O O Hf O Hf O O O O O O B O B B B O B B O O O O O B O O O B O B O B O B B O", "tags": "011000010001101000101101010110100101011010111000000101110001111011010101222121111121211212211212111121122221112122212222222212112221112211221111111111111111111111111111111111", "positions_angstrom": [[4.136, 7.156, 6.5], [7.66, 10.453, 12.111], [7.273, 2.787, 13.836], [8.192, 3.64, 8.818], [0.783, 10.255, 6.152], [3.46, 0.611, 9.184], [5.888, 6.121, 8.718], [3.871, 6.508, 11.78], [10.328, 5.417, 8.096], [1.398, 2.364, 6.645], [1.23, 7.497, 6.071], [3.411, 6.331, 14.582], [8.269, 9.717, 10.806], [1.045, 3.868, 6.221], [2.559, 2.857, 10.186], [9.166, 0.664, 9.017], [3.33, 0.616, 7.576], [4.938, 7.411, 9.115], [4.434, 6.413, 13.302], [4.761, 0.127, 7.037], [3.306, 0.37, 18.523], [4.235, 6.097, 16.013], [5.347, 4.935, 7.696], [3.418, 0.824, 11.72], [4.253, 4.158, 8.605], [6.614, 6.377, 15.23], [7.31, 9.97, 7.253], [1.153, 6.402, 10.124], [9.196, 8.411, 10.687], [4.71, 5.647, 6.38], [8.7, 3.655, 10.351], [0.608, 2.029, 8.026], [0.932, 1.259, 5.516], [1.07, 0.707, 10.283], [3.703, 7.352, 8.058], [3.716, 5.048, 11.101], [5.804, 9.42, 7.321], [5.0, 2.741, 10.925], [9.047, 6.027, 12.242], [8.168, 1.87, 6.871], [10.468, 1.534, 9.43], [9.794, 10.191, 6.748], [7.798, 9.44, 13.371], [6.129, 0.454, 11.835], [2.502, 7.336, 12.052], [0.265, 6.257, 5.627], [1.03, 7.616, 7.7], [5.348, 8.243, 6.253], [2.071, 10.156, 7.17], [5.714, 8.797, 8.825], [7.937, 3.423, 7.244], [10.033, 2.757, 10.376], [8.584, 0.428, 7.495], [2.592, 1.233, 10.39], [3.923, 3.741, 10.171], [1.011, 7.171, 11.555], [6.418, 3.913, 7.068], [10.377, 4.962, 6.534], [2.784, 7.264, 5.643], [4.682, 7.397, 10.705], [0.234, 8.562, 11.23], [9.047, 5.113, 10.916], [8.173, 5.664, 13.547], [0.256, 6.779, 8.865], [4.876, 1.494, 11.997], [8.419, 7.413, 11.704], [2.973, 2.084, 6.947], [9.428, 7.682, 9.253], [0.846, 8.879, 5.3], [10.622, 6.276, 12.578], [8.918, 4.305, 6.29], [6.0, 2.232, 14.685], [3.724, -0.041, 24.483], [10.344, 6.957, 23.02], [6.21, 1.707, 22.72], [8.75, 8.715, 16.856], [6.208, 5.206, 22.727], [9.808, 5.79, 18.46], [8.524, 1.262, 12.509], [5.076, 3.531, 20.812], [5.505, 5.374, 18.235], [4.72, -0.072, 20.8], [0.959, 8.705, 22.727], [10.24, 7.034, 20.834], [0.957, 5.208, 22.733], [5.964, 5.323, 20.209], [9.918, 10.168, 16.06], [2.431, 1.708, 24.112], [9.851, 1.174, 17.299], [8.973, 3.456, 24.488], [8.934, 1.712, 22.524], [2.221, 2.162, 20.307], [4.924, 6.93, 20.834], [3.687, 1.714, 22.528], [6.659, 9.041, 16.286], [10.344, 3.457, 23.017], [4.087, 1.81, 20.331], [0.404, 4.639, 15.325], [0.356, 1.684, 20.368], [8.896, 8.672, 20.478], [6.209, 8.706, 22.724], [2.109, 9.084, 19.537], [10.325, 3.572, 20.912], [3.685, 8.705, 22.531], [3.722, 3.456, 24.486], [8.931, 5.206, 22.531], [2.43, 5.206, 24.116], [1.046, 7.523, 18.332], [9.246, 2.2, 19.055], [4.074, 8.64, 20.066], [2.43, 8.705, 24.115], [1.102, 8.943, 15.242], [8.973, -0.04, 24.478], [8.971, 6.957, 24.49], [7.679, 8.705, 24.112], [9.644, 8.673, 18.668], [10.347, -0.043, 23.011], [6.532, 3.456, 24.537], [3.682, 5.206, 22.53], [7.681, 1.708, 24.108], [3.722, 6.956, 24.485], [5.097, -0.042, 23.013], [6.534, -0.041, 24.538], [1.282, 3.455, 24.544], [9.302, 5.281, 20.387], [7.679, 5.206, 24.115], [3.644, 1.233, 16.301], [4.252, 4.204, 16.99], [1.284, -0.042, 24.538], [1.281, 6.959, 24.547], [6.531, 6.957, 24.54], [7.876, 6.864, 17.49], [0.888, 0.657, 18.521], [2.37, -0.078, 14.806], [5.093, 3.456, 23.012], [8.933, 8.703, 22.529], [9.773, 2.782, 16.243], [8.114, 0.184, 17.814], [0.959, 1.709, 22.724], [5.094, 6.955, 23.014], [2.38, 3.891, 16.463], [5.808, 7.105, 16.959], [4.976, 8.273, 18.391], [10.108, -0.149, 20.896], [4.608, 9.771, 15.402], [1.815, 9.275, 17.267], [7.327, 9.751, 19.844], [7.004, 1.597, 19.403], [9.864, 4.112, 16.02], [2.45, 7.577, 14.814], [7.953, 2.6, 19.44], [7.834, 2.44, 12.634], [3.706, 1.34, 17.63], [4.219, 2.481, 18.245], [7.707, 6.546, 14.514], [5.922, 10.066, 15.706], [6.433, 0.82, 15.44], [7.649, 3.184, 11.507], [2.432, 6.316, 18.413], [2.531, 4.98, 14.38], [10.18, 9.002, 13.786], [7.458, 0.31, 19.028], [8.487, 7.715, 14.772], [5.471, 3.32, 15.758], [10.513, 7.621, 16.506], [8.874, 8.745, 13.875], [7.641, 6.477, 20.37], [3.509, 0.118, 15.457], [7.706, 3.895, 19.795], [8.869, 5.865, 17.448], [8.85, 4.954, 16.45], [1.754, 4.465, 15.398], [2.014, 10.077, 18.421], [4.854, 1.945, 13.56]]}, "run_times": ["melt and quench of 2 cells with the learned potential PET-MAD, 64 runs (174 atoms): 2,327 to 4,877 s each on 4 vCPUs (AMD EPYC, Intel Xeon).", "r²SCAN relaxation, 128 runs (174 atoms): 106 to 581 s each on 16 vCPUs (AMD EPYC, Intel Xeon).", "HSE06 single point, 4 runs (174 atoms): 406 to 969 s each on 16 vCPUs (AMD EPYC, Intel Xeon)."]}